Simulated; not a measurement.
{"formula": "NbCo5Al4", "space_group": "P4/mmm", "property": "magnetocrystalline anisotropy and orbital moments", "method": {"name": "r²SCAN with spin–orbit coupling, in the projected form, by second variation, summed by tetrahedra", "program": "dft", "known_error": "On 20 ferromagnetic metals in our tests, given their measured structures and orders, it had the measured easy direction for 16 and the anisotropy constant within a factor of two for 10, but another order can reverse its sign. r²SCAN has no unique form for spins that can tilt. On 60 random magnets with small cells, in the DFT code but with smearing, older PAW data and coarser k-meshes, the spin–orbit part in its multicollinear form, which we trust less, differed from the projected form's by a median of 21%, and had the other sign for 6. In the projected form, second variation came within 10% of self-consistent runs for 56 of the 58 of those that had both."}, "notes": ["The anisotropy is for 0 K, and includes the dipolar energy. We haven't tested the orbital moments against measurements.", "The remaining notes are on the crystal's structure and ground state.", "r²SCAN puts the magnetic metals Cr, Fe and Co too low in energy beside many of their compounds, so one that has been made can seem unstable, most of all where that element is among its competing phases.", "r²SCAN can give a metal moments that are too large, or that the real one lacks, and can choose the wrong order."], "values": {"anisotropy_constant_MJ_per_m3": 0.17, "anisotropy_energy_meV_per_magnetic_atom": 0.032, "easy_axis": "c", "direction_is_clear_of_the_k_point_error": true, "orbital_moments_μB": {"spins along c": {"Co1": 0.019, "Co2": 0.054, "Co3": 0.021}, "spins along a": {"Co1": 0.023, "Co2": 0.053, "Co3": 0.024}}}, "structure": {"cell": {"a": 2.821, "c": 15.091}, "sites": [["Nb", "1a", 0, 0, 0], ["Co", "1d", 0.5, 0.5, 0.5], ["Co", "2h", 0.5, 0.5, 0.1176], ["Co", "2h", 0.5, 0.5, 0.311], ["Al", "2g", 0, 0, 0.2144], ["Al", "2g", 0, 0, 0.405]], "relaxed_in": "r²SCAN", "starting_structure": "a calculated one from the Alexandria database"}, "ground_state": {"method": "r²SCAN", "program": "dft", "energy_above_hull_meV_per_atom": 61, "magnetic_order": "antiferromagnetic"}, "notes_on_the_results": {"notes": ["In the calculated order, spins are opposed in all of the Co2–Co2 pairs at 2.82 Å and in all of the Co3–Co3 pairs at 2.82 Å. An element's sites are numbered as they come in the structure. The real crystal's pattern can be another.", "Spin–orbit coupling is added to the collinear state by second variation. In r²SCAN the spin moments within atomic spheres are Co1 ±0.54, Co2 ±1.24, Co3 ±0.56 μB. The magnetic atoms are taken to be those of Co2 and Co3.", "The easy axis is c. Spins at right angles to it, along a, cost 0.0319 meV per magnetic atom more, so K = 0.170 MJ/m³, to within about 0.001 from the k-points and how they are summed.", "In meV per magnetic atom, the energy along a less that along c is made of +0.0272 from spin–orbit coupling in second variation with smearing, −0.0004 from removing the smearing and +0.0050 from the dipolar fields between the atoms (without a sample's shape). Half the change in each element's spin–orbit energy is Nb −0.0042, Co +0.0315, Al +0.0002. That splits what two elements cause together equally between them, and would add up to the first part if second order were exact.", "Orbital moments are means over a site's atoms, projected on orthogonalised (Löwdin) atomic orbitals, in second variation, and positive where parallel to the atom's spin.", "The dipolar part is summed over the spin density of the run without spin–orbit coupling. It leaves out each atom's field on itself, taking an atom to be all the points that lie nearest to it. With touching spheres as the atoms, it would be +0.0037 meV per magnetic atom, in place of +0.0050.", "In its projected form, r²SCAN sees the spin density only along the direction that is being tested, so a tilt of the spins away from that direction has no exchange field.", "The finest k-mesh has 1,600 points. The directions' energies are summed on it by tetrahedra, which have no smearing but converge more slowly with the k-mesh. The density, the spin and orbital moments and the elements' shares have a Gaussian smearing of 0.1 eV. The PAW data and the cutoff, of 561 eV, are the defaults of the DFT code."]}, "run_times": {"this_property": ["r²SCAN single point (20 atoms, 200 k-points, spin-polarised): 38 s on 4 vCPUs (Intel Xeon).", "NumPy and SciPy, dipolar sum over the spin density: 12 s on 4 vCPUs (Intel Xeon).", "r²SCAN single point with force-theorem magnetic anisotropy, continued from the converged state, 2 runs (20 atoms, 200 k-points, spin-polarised): 2.3 min and 5.3 min (1,600-point k-mesh for the non-self-consistent bands) on 4 vCPUs (Intel Xeon).", "Together these used 34 vCPU-minutes."]}}